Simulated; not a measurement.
{"formula": "Ba2Mg4Ge3Bi", "space_group": "P-4m2", "property": "orbital make-up of the electronic states", "method": {"name": "r²SCAN, with Löwdin's projections of the states", "program": "our DFT code", "known_error": "In our tests on 61 crystals, our DFT code and VASP agreed within 0.05 eV on a centre and 1 point on a share nine times in ten, but another choice of orbitals often changes a share by 10 to 60% of itself, and typically moves a centre by 0.1 eV, or by 0.3 for an early metal's d and 0.7 for a metal's p."}, "notes": ["Our DFT code projects the states on free atoms' orbitals, made orthogonal by Löwdin's method, and our own script averages over energy, so counts and shares are approximate.", "A shell's centre is the mean energy of the middle 80% of its filled states, over all its element's atoms, and its marks are the means around their 10% and 90% points. Its count includes its share of the bonds, so a formally empty shell has one too.", "Energies are from the Fermi level, and states are counted down to −17 eV. A shell may have gaps between its marks, so its centre is a mean and needn't be a level. Weight in a distant band can pull a mark far out, and the centre too.", "Densities of states are of both spins, and are converged to about 5%, except beside narrow peaks and in dips. Those at the Fermi level are averaged over about 0.1 eV, so beside a steep edge they take in its tail.", "The rest of the states lies in shells that aren't named, such as most elements' outer s, or in no orbital, as between the atoms. Most metals' empty p shells aren't projected on, so their neighbours' counts and shares take in part of that weight.", "The empty d shell of Ba is projected on for the shares, and not for the counts.", "The d shell of Ba is wide enough to take in part of the neighbours' states, so its weight at the Fermi level can be too high.", "These states are calculated without spin–orbit coupling, which would split Ba 5p and Bi 6p."], "structure": {"cell": {"a": 4.829, "c": 11.311}, "sites": [["Ba", "2g", 0, 0.5, 0.2462], ["Mg", "1a", 0, 0, 0], ["Mg", "1b", 0.5, 0.5, 0], ["Mg", "2g", 0, 0.5, 0.6397], ["Ge", "1c", 0.5, 0.5, 0.5], ["Ge", "2g", 0, 0.5, 0.8725], ["Bi", "1d", 0, 0, 0.5]], "relaxed_in": "r²SCAN", "starting_structure": "a calculated one from the Alexandria database"}, "values": {"filled_shells": {"Ba 5p": {"electrons_per_atom": 6.0, "centre_eV": -13.97, "lower_mark_eV": -14.1, "upper_mark_eV": -13.7}, "Ge 4s": {"electrons_per_atom": 1.7, "centre_eV": -8.1, "lower_mark_eV": -8.7, "upper_mark_eV": -5.1}, "Ge 4p": {"electrons_per_atom": 4.2, "centre_eV": -1.85, "lower_mark_eV": -3.8, "upper_mark_eV": -0.6}, "Bi 6s": {"electrons_per_atom": 1.9, "centre_eV": -11.31, "lower_mark_eV": -12.0, "upper_mark_eV": -6.8}, "Bi 6p": {"electrons_per_atom": 4.2, "centre_eV": -2.9, "lower_mark_eV": -5.5, "upper_mark_eV": -1.2}}, "states_at_the_fermi_level_per_eV_per_atom": 0.15, "mean_states_per_eV_per_atom_in_ranges_from_the_fermi_level": {"−1.5 to 0 eV": 0.51, "−0.3 to 0 eV": 0.21, "0 to 0.3 eV": 0.1, "0 to 1.5 eV": 0.22}, "shares_at_the_fermi_level_percent": {"Ge 4p": 64, "Bi 6p": 16, "Ba 5d": 9, "Ge 4s": 2, "Bi 6s": 2, "the rest": 7}, "states_at_the_fermi_level_per_eV_per_atom_of_its_element": {"Ba 5d": 0.066, "Ge 4s": 0.012, "Ge 4p": 0.32, "Bi 6s": 0.034, "Bi 6p": 0.24}}, "ground_state": {"method": "r²SCAN", "program": "our DFT code", "energy_above_hull_meV_per_atom": 75, "magnetic_order": "none"}, "notes_on_the_results": {"notes": ["Within 1.5 eV of the Fermi level the density of states, per eV and atom and averaged over about 0.1 eV, is highest (0.88) at −1.30 eV. It stays above half of that from −2.23 to −0.78 eV, which reaches beyond those 1.5 eV. Within 1.5 eV of the Fermi level it is lowest (0.094) at +0.30 eV."]}, "run_times": {"this_property": ["Our DFT code, r²SCAN single point with density of states, 2 runs (10 atoms, 256 k-points, 1,176-point k-mesh for the density of states): 30 to 43 s each on 16 vCPUs (AMD EPYC).", "Of these, the runs added for the analysis of the shells (methods run: r²SCAN) used 11 vCPU-minutes.", "Of these, the runs added for the analysis of the Fermi level (methods run: r²SCAN) used 8.0 vCPU-minutes.", "A calculation may also rest on runs that weren't added for it."]}}